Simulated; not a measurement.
{"formula": "C12H18Cd3N12O2S4", "space_group": "P-1", "property": "effective masses", "method": {"name": "r²SCAN+rVV10 without spin–orbit coupling or phonons, as the bare bands' conductivity masses, averaged over each edge's carriers at 300 K", "program": "The DFT code and BoltzTraP2 26.3.1", "known_error": "We have no test on bands as narrow as its holes', whose masses depend strongly on the functional, and whose real carriers often hop as small polarons, while in our tests the electrons' masses of 12 semiconductors were 8% off HSE06's."}, "notes": ["A carrier's mass is the harmonic mean over directions.", "The distance to the next band is the least at one k-point, among the states within 0.1 eV of the edge.", "The remaining notes are on the crystal's structure and ground state.", "The gap in r²SCAN+rVV10 is typically 20 to 30% too narrow, by our tests."], "values": {"electron_mass_mₑ": 2.3, "electron_masses_by_direction_mₑ": {"at 8° from c": 1.5, "at 12° from a": 2.6, "at 5° from the normal to the ac plane": 4.0}, "electron_density_of_states_mass_mₑ": 2.1, "effective_density_of_conduction_states_at_300_K_per_cm3": 7.4e+19, "conduction_bottom_at": "Γ", "distance_to_the_next_conduction_band_eV": 0.1, "hole_mass_mₑ": 5.7, "hole_masses_by_direction_mₑ": {"at 25° from a": 3.1, "at 20° from b": 5.7, "at 3° from the normal to the ab plane": 32}, "hole_density_of_states_mass_mₑ": 5.2, "effective_density_of_valence_states_at_300_K_per_cm3": 2.9e+20, "valence_top_at": "Γ", "distance_to_the_next_valence_band_eV": 0.01}, "structure": {"cell": {"a": 6.778, "b": 9.329, "c": 9.623, "alpha": 88.89, "beta": 109.6, "gamma": 94.99}, "sites": [["Cd", "1a", 0, 0, 0], ["Cd", "2i", 0.494, 0.1872, 0.987], ["C", "2i", 0.044, 0.7661, 0.5896], ["C", "2i", 0.0563, 0.1523, 0.674], ["C", "2i", 0.1141, 0.5657, 0.8706], ["C", "2i", 0.181, 0.3448, 0.1476], ["C", "2i", 0.212, 0.5819, 0.2797], ["C", "2i", 0.2582, 0.9246, 0.4698], ["O", "2i", 0.3477, 0.9936, 0.0724], ["N", "2i", 0.0227, 0.2526, 0.0699], ["N", "2i", 0.0371, 0.93, 0.2476], ["N", "2i", 0.0803, 0.8446, 0.4682], ["N", "2i", 0.0967, 0.4604, 0.1872], ["N", "2i", 0.1626, 0.6895, 0.9409], ["N", "2i", 0.2365, 0.9775, 0.3395], ["H", "2i", 0.1543, 0.812, 0.6921], ["H", "2i", 0.1162, 0.2238, 0.4133], ["H", "2i", 0.158, 0.6819, 0.2263], ["H", "2i", 0.0683, 0.6526, 0.5824], ["H", "2i", 0.2237, 0.4941, 0.8571], ["H", "2i", 0.1906, 0.5742, 0.3872], ["H", "2i", 0.3777, 0.5773, 0.2952], ["H", "2i", 0.377, 1.0008, 0.1782], ["H", "2i", 0.3968, 0.9394, 0.567], ["S", "2i", 0.2941, 0.2529, 0.7242], ["S", "2i", 0.4469, 0.3356, 0.1971]], "relaxed_in": "r²SCAN+rVV10", "starting_structure": "a measured one from the Crystallography Open Database"}, "ground_state": {"method": "r²SCAN+rVV10", "program": "dft", "energy_above_hull_meV_per_atom": 223, "magnetic_order": "none"}, "notes_on_the_results": {"notes": ["The remaining notes are on the crystal's structure and ground state.", "Its volume ends 5% smaller than in the measured structure from which it began. The calculation leaves out thermal and zero-point expansion."]}, "run_times": {"this_property": ["r²SCAN+rVV10 single point with band energies, 5 runs (51 atoms, 24 k-points): from 27 s (bands at 50 k-points) to 65 s (bands at 320 k-points) on 16 vCPUs (AMD EPYC), summing to 4.5 min.", "BoltzTraP2, band interpolation and Boltzmann transport (51 atoms, 9 bands, 470 irreducible k-points): 7 s on 4 vCPUs (AMD EPYC).", "Together these used 73 vCPU-minutes."]}}